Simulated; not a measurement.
{"formula": "BSb", "space_group": "F-43m", "property": "relaxed structure and ground state", "method": {"name": "r²SCAN+rVV10", "program": "dft", "spin_orbit_shift_from": {"band gap": "r²SCAN+rVV10+SOC", "formation energy": "r²SCAN+rVV10+SOC"}, "in_general": "The crystal is relaxed with density functional theory in a plane-wave PAW code, using r²SCAN+rVV10, with spin. That is r²SCAN, a meta-GGA functional, with the nonlocal rVV10 term for dispersion forces. DFT starts from a learned potential's guess (PET-MAD or PET-OMat) where that lies near the starting structure, and from the starting structure too where the guess goes far. A few collinear magnetic orders are tried wherever a moment survives, and the relaxation keeps the starting symmetry unless such an order lowers it. All this is at 0 K, for perfectly ordered crystals, without zero-point energy, spin–orbit coupling or a Hubbard U."}, "structure": {"cell": {"a": 5.235}, "sites": [["B", "4a", 0, 0, 0], ["Sb", "4c", 0.25, 0.25, 0.25]], "relaxed_in": "r²SCAN+rVV10", "starting_structure": "a calculated one from the Materials Project", "before_relaxation": {"space_group": "F-43m", "cell": {"a": 5.282}, "sites": [["B", "4a", 0, 0, 0], ["Sb", "4c", 0.25, 0.25, 0.25]]}}, "values": {"volume_Å3_per_atom": 17.93, "density_g_per_cm3": 6.14, "formation_energy_eV_per_atom": 0.299, "cohesive_energy_eV_per_atom": 4.25, "band_gap_eV": 0.81, "least_direct_gap_eV": 2.91, "formation_energy_with_spin_orbit_eV_per_atom": 0.304, "band_gap_with_spin_orbit_eV": 0.72, "magnetic_order": "none"}, "notes_on_the_results": {"notes": ["Relaxed BSb: space group F-43m, 2 atoms in the primitive cell, 17.93 Å³ per atom, 6.14 g/cm³", "Neighbours: B has 4 Sb at 2.27 Å. Sb has 4 B at 2.27 Å [SbB₄ tetrahedron]. The shortest Sb–Sb distance is 3.70 Å.", "Formation energy: 0.299 eV per atom, from α-rhombohedral B (space group R-3m) and rhombohedral Sb (space group R-3m).", "Magnetism: no moments survive from a start with parallel spins.", "Band gap (r²SCAN+rVV10): 0.81 eV, indirect, from Γ to X. The least direct gap is 2.91 eV, at Γ.", "Band gap in r²SCAN+rVV10, with spin–orbit coupling: 0.72 eV, against 0.81 eV without it. With it the least direct gap is 2.62 eV.", "In r²SCAN+rVV10 the coupling raises the formation energy by 0.005 eV per atom, to 0.304."]}, "run_times": {"this_calculation": ["The learned potential PET-MAD, first guess at the structure, which DFT may not use (2 atoms): 13 s on 4 vCPUs (AMD EPYC).", "r²SCAN+rVV10 single point, 3 runs (2 atoms): from 5 s (6×6×6 k-mesh, spin-polarised) to 8 s (7×7×7 k-mesh) on 4 vCPUs (Intel Xeon), summing to 21 s.", "r²SCAN+rVV10 relaxation (2 atoms, 8×8×8 k-mesh, 4 steps): 15 s on 4 vCPUs (Intel Xeon).", "r²SCAN+rVV10 single point with band energies, 2 runs (2 atoms, 9×9×9 k-mesh): 9 s (bands at 132 k-points) and 11 s (bands at 12 k-points) on 4 vCPUs (Intel Xeon).", "r²SCAN+rVV10+SOC single point with band energies (2 atoms, 7×7×7 k-mesh, bands at 10 k-points): 9 s on 4 vCPUs (Intel Xeon).", "Together these used 5.2 vCPU-minutes."]}}